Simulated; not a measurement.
{"formula": "C18H12F4I2N2", "space_group": "P-1", "property": "spin–orbit splittings at the band edges", "method": {"name": "r²SCAN with spin–orbit coupling", "program": "dft", "known_error": "In our tests on 11 semiconductors with no atom heavier than tellurium, r²SCAN's split-off energies were typically 5% under the measured ones (in Carrier and Wei, arXiv:cond-mat/0403409), while its gaps are usually too narrow, and its spin splittings have had only one test against measurement (Sakano et al., arXiv:1205.3005)."}, "notes": ["The bands, and so the gap, were made self-consistent with spin–orbit coupling, with no atom moved.", "The crystal has an inversion, which with time reversal keeps every level twofold, so no band's spins are split.", "Coordinates of k are in the reciprocal axes of the conventional cell.", "The remaining notes are on the crystal's structure and ground state.", "In a crystal of molecules, the gap in r²SCAN+rVV10 was typically 35 to 45% narrower than by G₀W₀ in our tests."], "structure": {"cell": {"a": 4.995, "b": 9.393, "c": 10.37, "alpha": 64.88, "beta": 84.18, "gamma": 88.76}, "sites": [["C", "2i", 0.0198, 0.2216, 0.3772], ["C", "2i", 0.0063, 0.4626, 0.1875], ["C", "2i", 0.063, 0.0434, 0.8568], ["C", "2i", 0.1386, 0.8812, 0.0959], ["C", "2i", 0.2053, 0.9222, 0.9514], ["C", "2i", 0.2136, 0.4947, 0.7452], ["C", "2i", 0.2006, 0.7459, 0.5479], ["C", "2i", 0.3218, 0.6006, 0.6093], ["C", "2i", 0.4498, 0.444, 0.4701], ["H", "2i", 0.1211, 0.1102, 0.4227], ["H", "2i", 0.0948, 0.5428, 0.0818], ["H", "2i", 0.301, 0.3804, 0.799], ["H", "2i", 0.2763, 0.8324, 0.4423], ["H", "2i", 0.2952, 0.5027, 0.399], ["H", "2i", 0.3569, 0.3389, 0.5583], ["N", "2i", 0.1223, 0.3233, 0.2473], ["I", "2i", 0.4978, 0.8031, 0.874], ["F", "2i", 0.1128, 0.0873, 0.7153], ["F", "2i", 0.2746, 0.7694, 0.1944]], "relaxed_in": "r²SCAN+rVV10", "starting_structure": "a measured one from the Crystallography Open Database"}, "values": {"r²SCAN_gap_without_the_coupling_eV": 3.45, "r²SCAN_gap_with_the_coupling_eV": 3.41, "valence_top_at": "zone-boundary point k = (0.5, 0, 0)", "conduction_bottom_at": "zone-boundary point k = (0.5, 0.5, 0.5)", "valence_spin_splitting_meV": 0, "valence_spin_splitting_coefficient_α_eV_Å": 0, "conduction_spin_splitting_meV": 0, "conduction_spin_splitting_coefficient_α_eV_Å": 0}, "ground_state": {"method": "r²SCAN+rVV10", "program": "dft", "energy_above_hull_meV_per_atom": 343, "magnetic_order": "none"}, "notes_on_the_results": {"notes": ["Without the coupling, neither edge is a threefold level that lies clear of the other bands, so no split-off energy is given.", "The remaining notes are on the crystal's structure and ground state.", "Its volume ends 8% smaller than in the measured structure from which it began. The calculation leaves out thermal and zero-point expansion."]}, "run_times": {"this_property": ["r²SCAN single point, 2 runs (38 atoms): 6 s (24 k-points) and 28 s (96 k-points) on 16 vCPUs.", "r²SCAN single point with band energies, 3 runs (38 atoms, 24 k-points): from 6 s (bands at 30 k-points) to 28 s (bands at 100 k-points) on 16 vCPUs, summing to 50 s.", "r²SCAN+SOC single point with band energies (38 atoms, 24 k-points, with a search for the band edges over many further k-points): 33 s on 16 vCPUs (Intel Xeon).", "Together these used 31 vCPU-minutes."]}}